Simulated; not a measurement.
{"formula": "Ba4Ru3O10", "space_group": "Cmce", "property": "the elastic constants, and the bulk, shear and Young's moduli", "method": {"name": "small strains, starting from the crystal as relaxed in vdW-DF3-opt2", "program": "VASP 6.6.1", "run_in": "vdW-DF3-opt2", "as_run": ["VASP strained the relaxed crystal, in vdW-DF3-opt2."], "in_general": "The cell is strained slightly along each independent direction, its atoms are relaxed, and the elastic constants are read from the stresses, in the ground state's own method and magnetic order. The moduli are Hill's means for a dense polycrystal at 0 K. They say how a perfect crystal gives at first, and nothing of when it yields or breaks. Our DFT code, VASP or ABINIT gives the forces and stresses, and our own scripts fit the constants to them. Outside our DFT code they also relax the atoms, and they correct VASP's stress for its cutoff.", "caveats": ["The ground state's runs didn't search the filling of the open d or f shell, so a state of lower energy, perhaps with a gap, may have been missed."]}, "notes": ["VASP strained the relaxed crystal, in vdW-DF3-opt2."], "caution": "Some of these results are doubtful; see the notes after them.", "structure": {"cell": {"a": 5.746, "b": 13.255, "c": 13.029}, "sites": [["Ba", "8f", 0, 0.0358, 0.3618], ["Ba", "8f", 0, 0.2385, 0.1108], ["Ru", "4a", 0, 0, 0], ["Ru", "8f", 0, 0.1245, 0.85], ["O", "8e", 0.25, 0.3761, 0.25], ["O", "8f", 0, 0.0348, 0.1534], ["O", "8f", 0, 0.2296, 0.3542], ["O", "16g", 0.2304, 0.1111, 0.9654]], "relaxed_in": "vdW-DF3-opt2", "starting_structure": "a calculated one from the Materials Project"}, "values": {"bulk_modulus_in_GPa": 110, "shear_modulus_in_GPa": 47, "Young's_modulus_in_GPa": 122}, "notes_on_the_results": {"notes": ["Elastic constants in GPa (atoms relaxed under strains of about 2%, x along a and y in the plane of a and b): C₁₁ = 181, C₁₂ = 76.5, C₁₃ = 71.9, C₂₂ = 185, C₂₃ = 80.8, C₃₃ = 166, C₄₄ = 49.3, C₅₅ = 40.6, C₆₆ = 43.5.", "A polycrystal, by Hill's mean: bulk modulus 110 GPa, shear modulus 46.6 GPa, Young's modulus 122 GPa, Poisson's ratio 0.31.", "A strain moves atoms by up to 0.09 Å, so a constant may depend on the strain's size."]}, "run_times": {"this_calculation": ["The learned potential PET-OMat, finite-difference Hessian to precondition DFT's relaxation, 7 runs (34 atoms): 13 to 17 s each on 4 vCPUs (AMD EPYC), summing to 1.7 min.", "VASP, vdW-DF3-opt2 relaxation in a fixed cell for the elastic constants, 7 runs (34 atoms, 500 k-points, spin-polarised): from 1.8 h (2 steps) to 11 h (5 steps) on 32 vCPUs, summing to 45 h.", "VASP, vdW-DF3-opt2 single point for the elastic constants (34 atoms, 500 k-points, spin-polarised): 60 min on 32 vCPUs (AMD EPYC).", "Together these used 1463 vCPU-hours."]}}